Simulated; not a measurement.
{"formula": "MgRu2O6", "space_group": "P-31m", "property": "electronic permittivity and Born charges", "method": {"name": "HSE06 perturbation theory, with the ions held, on the structure from r²SCAN, in its magnetic order", "program": "dft", "known_error": "In our tests of HSE06 on 15 magnetic insulators, beside four in which it gave no value or didn't finish, the electronic permittivity was typically 6% from the measured one, and no crystal's mean error was much over 10%, except in two compounds of Eu, whose values were 20 and 51% too high, but no tested crystal had a moment on a 4d or 5d metal."}, "notes": ["The indices and the reflectance, at normal incidence, hold well below the gap and above the vibrations, and the polarisability is by Clausius and Mossotti's relation. A single permittivity is a mean over directions, and the single index and the reflectance follow from the mean electronic permittivity. The principal indices are listed lowest first, and the birefringence is their spread.", "Tensors have x along a and y in the plane of a and b, and a Born tensor is that of the atom at its site's listed position, with a row for each direction of the field.", "The structure's stability wasn't tested in HSE06.", "The remaining notes are on the crystal's structure and ground state.", "r²SCAN can choose the wrong magnetic order, or give one to a crystal that really has none."], "caution": "Some of these results are doubtful; see the notes after them.", "values": {"electronic_permittivity": 7.75, "refractive_index": 2.78, "principal_refractive_indices": [2.079, 3.076, 3.076], "birefringence": 0.997, "reflectance_below_the_gap": 0.222, "electronic_polarisability_Å3_per_formula_unit": 16.3, "electronic_permittivity_tensor": [[9.46, 0, 0], [0, 9.46, 0], [0, 0, 4.32]], "born_charges_e": [{"site": "Mg", "mean": 2.68, "tensor": [[2.39, 0, 0], [0, 2.39, 0], [0, 0, 3.26]]}, {"site": "Ru", "mean": 7.09, "tensor": [[9.15, 0, 0], [0, 9.15, 0], [0, 0, 2.96]]}, {"site": "O", "mean": -2.81, "tensor": [[-1.67, 0, -0.36], [0, -5.23, 0], [-0.66, 0, -1.53]]}]}, "structure": {"cell": {"a": 5.033, "c": 4.483}, "sites": [["Mg", "1a", 0, 0, 0], ["Ru", "2d", "1/3", "2/3", 0.5], ["O", "6k", 0.3513, 0, 0.2651]], "relaxed_in": "r²SCAN", "starting_structure": "a guess, made by putting other elements into another crystal's structure, and relaxing or resizing it with learned potentials"}, "ground_state": {"method": "r²SCAN", "program": "dft", "energy_above_hull_meV_per_atom": 50, "magnetic_order": "antiferromagnetic"}, "notes_on_the_results": {"notes": ["Where the gap without exact exchange is narrow or closed, as it is here, HSE06's electronic permittivity can be far off.", "The remaining notes are on the crystal's structure and ground state.", "The crystal lies 50 meV per atom above another structure of this formula, one from OQMD in space group P4_2/mnm.", "Without a U, the gap in r²SCAN of a compound with moments on an open d shell can be several times too narrow.", "The ground state leaves out spin–orbit coupling, which is strong on Ru, and can change or remove the moments, and with them the order and any gap."]}, "run_times": {"this_property": ["HSE06 single point (18 atoms, 48 k-points, spin-polarised): 27 s on 16 vCPUs (Intel Xeon).", "HSE06 DFPT permittivity and Born charges with their ground state (18 atoms, 48 k-points, further k-points of its own for the field's response, spin-polarised): 3.4 min on 32 vCPUs (Intel Xeon).", "Together these used 1.9 vCPU-hours."]}}